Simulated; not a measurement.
{"step": "cyclo[CCH2CH2CH(O)CHCH2CH2CH]* + O* → cyclo[CCH(O)CH2CH2CCHCH2CH2]* + OH*", "face": "Ru(0001)", "about": "Part of a network of reactions for the thermal atomic layer deposition of Ru on itself. The slab was cut from the crystal at rev-vdW-DF2's lattice (a = 2.711, c = 4.276 Å), and is 6.4 Å thick, with its lowest 50% of atoms held. In rev-vdW-DF2's tests of this slab with Cl, CO and an adatom, a finer k-mesh than the energies' moved an energy of adsorption by up to 0.01 eV (0.5%), a wider cell (where the site was the same) by 0.01 eV (0.6%), and more held layers by 0.07 eV (3.3%), where the percentages are of those energies' mean size.", "method": "Plane-wave PAW DFT in our DFT code. rev-vdW-DF2 made the structures and vibrations, from starts that learned potentials proposed, and r²SCAN+rVV10, optB88-vdW and RPBE are single points on those structures. optB88-vdW is close kin to rev-vdW-DF2, so their agreement shows little, and RPBE has no dispersion, so it binds large fragments too weakly. A star marks what is adsorbed. Each fragment is alone in its cell on a clean face, where a film that grows is crowded and rough. Energies are electronic, with no zero-point energy unless they say so. The slab is Ru100, with its lowest 50 atoms held, in a cell of 1.59 nm² by 25 Å, with a dipole correction. Its k-mesh is 2×2 shifted for structures and 3×3 shifted for energies, which are extrapolated from a Gaussian smearing of 0.2 eV. Each energy had a search for lower electronic states. rev-vdW-DF2's also tested for a magnet, and the other methods have spin only where it found one. Wavenumbers are with the slab held still, so by the reduced mass the stretch of a bond to one of its atoms is too low, by up to about half where that atom is much the lighter. Reactants and products are each at their lowest found, and apart, from runs that aren't among those timed here. Atoms count as bonded within 1.22 times the sum of their covalent radii plus 0.1 Å, and hollows of different stacking aren't told apart.", "search": "The learned potential PET-MAD began 18 scans and 40 guesses with the bonds half made, and refined the lowest, which it also tried at 24 other places. Another learned potential climbed from 32 copies of the lowest tops. DFT tried 3 of the lowest paths, and a lower one may exist. Moves between sites and conformers are taken to be faster than the step. One calculator jumped between all these structures, which is the likely cause of any warning on its trajectory's energy.", "known_errors": ["Against 15 barriers of small molecules on Ru, Rh, Ir and NiAl, derived from measurements (three are those of functionals that match molecular beams, one of them RPBE), the mean absolute error was 0.41 eV (46% of the mean size) in rev-vdW-DF2, 0.50 (55%) in r²SCAN+rVV10, 0.35 (39%) in optB88-vdW and 0.16 (18%) in RPBE. On average rev-vdW-DF2 put the 7 from the gas 0.56 eV (77%) too low, the 5 splittings on the surface 0.29 eV (31%) too low and the 3 recombinations 0.28 eV (22%) too high. In rev-vdW-DF2, 29 differences between them of over 0.2 eV (0.87 on average) were 58% off, and 86% had the right sign. So rev-vdW-DF2 missed our pass mark (0.2 eV and 25%, with differences under 50% off and 85% right in sign). RPBE met it. Trends between faces are barely tested. No measured case had a halogen, a precursor or a large ligand, or was on Mo or a silicide.", "A random 162 steps were searched again on PET-MAD alone, about three times as hard and from another seed. In rev-vdW-DF2 its top was over 0.1 eV lower (about 14% of a typical barrier) in 24, and that much higher in 11. Only 10 of the lower ones were converged saddles that lead to the products, and those were at most 0.5 eV lower.", "As a test of the program alone, VASP made r²SCAN+rVV10 single points on the same structures for 1099 steps of smaller fragments without spin. Its barriers differed from our DFT code's by a mean 0.004 eV (0.6% of their mean size), and by at most 0.03."], "outcome": "The top is a saddle that was converged on DFT's forces, with a negative curvature along its mode. DFT relaxations from its two sides gave the structures before and after it. Those could stop at 0.05 eV/Å, so either may be a shelf and no true minimum.", "top_above_the_reactants_eV": {"rev-vdW-DF2": 1.37, "r²SCAN+rVV10": 1.48, "optB88-vdW": 1.42, "RPBE": 1.45, "range": "0.11 eV, 8% of their mean size (0.11 eV without RPBE)"}, "reaction_energy_eV": {"rev-vdW-DF2": 0.51, "r²SCAN+rVV10": 0.65, "optB88-vdW": 0.5, "RPBE": 0.57, "range": "0.15 eV, 27% of their mean size (0.15 eV without RPBE)", "signs": "agree"}, "rates": {"about": "By transition-state theory, at kT/h over the highest in free energy of the top and the two sides, with no tunnelling, diffusion or count of equivalent paths. Where two fragments meet, a constant is per site, and is to be multiplied by both coverages. The adsorbate's atoms vibrate harmonically on a rigid slab, with imaginary modes and those under 50 cm⁻¹ raised to that, which understates the entropy of what is loosely bound.", "°C": [200, 300, 400], "forward": {"rev-vdW-DF2_zero_point_change_to_the_top_eV": -0.14, "rev-vdW-DF2_prefactor_over_the_top_at_300_°C_per_s": "9.5e+12", "log10_rate_constant_per_s": {"rev-vdW-DF2": [-0.2, 2.2, 3.8], "r²SCAN+rVV10": [-1.4, 1.2, 3.0], "optB88-vdW": [-0.8, 1.7, 3.4], "RPBE": [-1.0, 1.5, 3.2], "range": [1.2, 1.0, 0.8], "range_without_RPBE": [1.2, 1.0, 0.8]}}, "backward": {"rev-vdW-DF2_zero_point_change_to_the_top_eV": -0.1, "rev-vdW-DF2_prefactor_over_the_top_at_300_°C_per_s": "4.0e+12", "log10_rate_constant_per_s": {"rev-vdW-DF2": [4.5, 5.9, 6.9], "r²SCAN+rVV10": [4.9, 6.2, 7.2], "optB88-vdW": [3.9, 5.4, 6.5], "RPBE": [4.4, 5.8, 6.8], "range": [1.0, 0.8, 0.7], "range_without_RPBE": [1.0, 0.8, 0.7]}}}, "in_rev-vdW-DF2": {"apart": {"cyclo[CCH2CH2CH(O)CHCH2CH2CH]*": "O to 1 Ru; C to 2 Ru (×3); H to 1 Ru (×2)", "O*": "O to 3 Ru", "OH*": "O to 3 Ru", "cyclo[CCH(O)CH2CH2CCHCH2CH2]*": "O to 1 Ru; C to 2 Ru (×2); H to 1 Ru; C to 1 Ru"}, "along_the_path": {"before": {"eV_against_the_top_on_the_structures_mesh": -1.08, "parting_C4–H5_Å": 1.16, "forming_H5–O21_Å": 2.3, "bonded": "O to 1 Ru; C to 2 Ru (×3); H to 1 Ru (×2); O to 3 Ru"}, "top": {"eV_against_the_top_on_the_structures_mesh": 0.0, "parting_C4–H5_Å": 1.6, "forming_H5–O21_Å": 1.29, "bonded": "O to 1 Ru; C to 2 Ru (×3); H to 1 Ru (×2); O to 3 Ru"}, "after": {"eV_against_the_top_on_the_structures_mesh": -0.81, "parting_C4–H5_Å": 3.02, "forming_H5–O21_Å": 0.97, "bonded": "O to 1 Ru; C to 2 Ru (×3); H to 1 Ru; O to 3 Ru"}}, "at_the_top": {"bonds_to_the_slab_Å": {"O1–Ru(s)": [1.96], "C4–Ru(s)": [2.15, 2.18], "H5–Ru(s)": [1.8], "C12–Ru(s)": [2.23, 2.27], "H13–Ru(s)": [1.86], "C14–Ru(s)": [2.08, 2.14], "O21–Ru(s)": [2.07, 2.07, 2.16]}, "own_bonds_Å": {"O1–C2": 1.41, "C2–C4": 1.53, "C4–C6": 1.54, "C6–C9": 1.53, "C9–C12": 1.52, "C12–H13": 1.18, "C12–C14": 1.44, "C14–C15": 1.51, "C2–C18": 1.55, "C15–C18": 1.54}, "bader_charge_e": -1.7, "bader_charges_e": {"O1": -0.97, "C2": 0.53, "C4": -0.35, "C6": 0.02, "C9": 0.05, "C12": -0.21, "C14": -0.29, "C15": 0.04, "C18": 0.04, "O21": -0.92}, "work_function_eV": {"clean": 5.29, "with_it": 4.51}, "d_band_centre_of_the_bonded_atoms_when_clean_eV": -1.46, "largest_move_of_a_slab_atom_Å": 0.3, "wavenumbers_cm-1": "1500i 101 120 170 197 217 237 265 302 305 325 349 358 374 417 433 446 507 538 610 651 684 770 786 814 831 882 898 915 931 959 999 1009 1028 1055 1074 1134 1159 1166 1194 1223 1236 1251 1255 1270 1294 1314 1360 1406 1407 1415 1449 1574 2063 2603 2675 2790 2889 2900 2947 2956 2981 3003", "structure_Å": "O1 0.00 0.00 1.96; C2 -0.15 1.18 2.72; H3 0.67 1.17 3.49; C4 -0.01 2.46 1.90; H5 1.56 2.73 1.79; C6 -0.11 3.74 2.74; H7 0.49 3.67 3.67; H8 0.35 4.59 2.18; C9 -1.56 4.13 3.05; H10 -1.91 3.72 4.01; H11 -1.64 5.23 3.13; C12 -2.47 3.65 1.92; H13 -3.33 4.46 1.78; C14 -2.96 2.31 1.75; C15 -2.78 1.16 2.71; H16 -2.91 0.18 2.17; H17 -3.64 1.15 3.41; C18 -1.47 1.08 3.52; H19 -1.47 1.83 4.31; H20 -1.45 0.10 4.02; O21 2.65 3.28 1.38; Ru(s) -0.11 0.10 0.01; Ru(s) -1.42 2.56 0.28; Ru(s) 1.17 2.43 0.06; Ru(s) -2.84 4.84 0.02; Ru(s) -4.15 2.41 0.05; Ru(s) 4.02 2.43 0.07; Ru(s) 2.60 4.88 0.06"}}, "notes": ["Whatever has over nine atoms other than H is in a wider cell than the rest. Each energy is taken against its own cell's clean slab."], "run_times": ["a search for a fragment's poses with the learned potential PET-MAD (120 atoms): 739 s on 16 vCPUs (Intel Xeon).", "a search for a step's saddles with the learned potential PET-MAD (121 atoms): 1,239 s on 16 vCPUs (Intel Xeon).", "rev-vdW-DF2 search for a saddle and its ends in our DFT code, with the learned potential PET-MAD choosing the steps (121 atoms): 1,246 s on 16 vCPUs (AMD EPYC).", "rev-vdW-DF2 relaxation of a slab in our DFT code (100 atoms): 82 s on 16 vCPUs (AMD EPYC).", "rev-vdW-DF2 single point on a slab in our DFT code, with a search for lower electronic states, 3 runs (100 to 121 atoms): 47 to 877 s each on 16 vCPUs (AMD EPYC).", "r²SCAN+rVV10 single point on a slab in our DFT code, with a search for lower electronic states, 2 runs (100 to 121 atoms): 266 to 537 s each on 16 vCPUs (AMD EPYC).", "optB88-vdW single point on a slab in our DFT code, with a search for lower electronic states, 2 runs (100 to 121 atoms): 78 to 115 s each on 16 vCPUs (AMD EPYC).", "RPBE single point on a slab in our DFT code, with a search for lower electronic states, 2 runs (100 to 121 atoms): 54 to 95 s each on 16 vCPUs (AMD EPYC).", "searches for saddles and their ends with a learned potential, and not DFT (121 atoms): 19 s on one shared H100.", "rev-vdW-DF2 force constants of an adsorbate by finite differences in our DFT code, 4 runs (121 atoms): 1,001 to 2,578 s each on 16 vCPUs (AMD EPYC, Intel Xeon)."]}